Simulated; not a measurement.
{"formula": "Zn3In2Se6", "space_group": "R3", "property": "point defect", "of": {"defect": "Se vacancy", "site": ["Se", "3a", 0, 0, 0.2957]}, "method": {"name": "HSE06 supercell at one k-point, with the atoms held where r²SCAN+rVV10 left them after a search in PBEsol, and corrected for its size", "program": "VASP 6.6.1, with our DFT code for the band gap and the permittivities, and pydefect 0.10.1 for the correction", "known_error": "Seven anion vacancies' levels were 0.5 eV from measured ones on average."}, "notes": ["Only the nearest neighbours are listed, so longer bonds may be left out.", "The remaining notes are on the crystal's structure and ground state.", "The gap in r²SCAN+rVV10 is typically 20 to 30% too narrow, by our tests."], "caution": "Some of these results are doubtful; see the notes after them.", "values": {"host_band_gap_eV": 1.88, "stable_charges": [2, 0], "further_charges_may_be_stable": true, "transition_levels": [{"charges": "+2/0", "above_valence_band_eV": 1.19, "below_conduction_band_eV": 0.7}]}, "structure": {"cell": {"a": 6.956, "c": 19.848}, "sites": [["Zn", "9b", 0.0016, 0.3139, 0], ["In", "3a", 0, 0, 0.1632], ["In", "3a", 0, 0, 0.4964], ["Se", "3a", 0, 0, 0.2957], ["Se", "3a", 0, 0, 0.6279], ["Se", "3a", 0, 0, 0.9503], ["Se", "9b", 0.0363, 0.3699, 0.456]], "relaxed_in": "r²SCAN+rVV10", "starting_structure": "a calculated one, made by putting other elements into a structure from the Materials Project or the Crystallography Open Database and relaxing it with the learned potential PET-OMat"}, "ground_state": {"method": "r²SCAN+rVV10", "program": "our DFT code", "energy_above_hull_meV_per_atom": 19, "magnetic_order": "none"}, "notes_on_the_results": {"notes": ["Charges from +2 to 0 were calculated, in a supercell of 55 atoms whose images lie 10.4 Å apart. There, at one mean-value k-point, away from Γ, VASP relaxed nine defect structures with PBEsol, and then, with r²SCAN+rVV10, the best at each charge that the defect held. A relaxation stops, often at its first step in the second functional, once it is predicted to gain under 4 meV more in the first or 8 meV in the second, and that gain is counted. One that runs out of steps may have up to 50 meV left. The size correction (after Kumagai and Oba) uses a static permittivity of 9.7 to 11.1 by axis. Of three sites it is on the one that is lowest at a charge of +2, by 0.08 and 0.55 eV in PBEsol. Its other charges were started only there, and on another site its levels may differ. Of the four sites that Se has, only three were calculated.", "VASP then ran HSE06 on four of the defect's structures and on the perfect cell, with the atoms held. Those are the states that were stable in r²SCAN or might become so, and the hybrid hasn't tested any other charge. The valence-band top is the perfect cell's highest level, moved by r²SCAN's step from its k-point to the true top, and the gap of 1.9 eV is HSE06's by our DFT code.", "As the Fermi level rises through the gap, the defect's charge seems to go from +2 to 0. (+2/0) lies 1.19 eV above the valence-band top and 0.70 eV below the conduction-band bottom. It takes more than one electron at once (negative U), and there the charge +1 lies 0.40 eV higher. No negative state was found to be stable in the gap.", "Counting from the valence-band top, the study from r²SCAN+rVV10's energies, in the same gap, has (+2/0) at 1.02 eV.", "At a charge of +2, one In atom nearby moves 1.1 Å away from the site, and then has 4 Se at 2.56 to 2.78 Å. At a charge of 0, its 3 nearest Zn (at first 2.50 Å away) move by up to 0.5 Å outwards and 0.3 Å inwards, and its nearest In (at first 2.63 Å away) moves about 0.75 Å inwards.", "No run was made at a negative charge, since the search stops where PBEsol shows no level of the defect's own for more electrons, so such a state isn't ruled out.", "The study in r²SCAN has these doubts, which the hybrid hasn't tested. A separate search, for the crystal's doping limits, found this defect lower, with a formation energy at the valence-band top of 3.21 eV at a charge of −1 and 5.14 eV at −2, though perhaps on another site. So a stable charge or a level may be missing or wrong here."]}, "run_times": {"this_property": ["Our DFT code, r²SCAN single point, 2 runs (11 atoms): 11 s (50 k-points) and 24 s (162 k-points) on 4 vCPUs (AMD EPYC).", "Our DFT code, r²SCAN single point with band energies, 4 runs (11 atoms): from 11 s (50 k-points, bands at 3 k-points) to 28 s (81 k-points, bands at 4 k-points) on 4 vCPUs, summing to 77 s.", "Our DFT code, HSE06 single point (11 atoms, 4×4×4 k-mesh): 53 s on 16 vCPUs (AMD EPYC).", "Our DFT code, r²SCAN DFPT Γ-point phonons, permittivity and Born charges with their ground state (11 atoms, 98 k-points, further k-points of its own for the field's response): 72 s on 16 vCPUs (AMD EPYC).", "pydefect, finite-size charge corrections, 15 runs: 2 to 4 s each on 4 vCPUs, summing to 42 s.", "Its runs, timed or not, include those on the perfect crystal, and the semilocal search for the defect's structures."]}}